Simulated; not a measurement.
{"formula": "Zr5MnRu4", "space_group": "P4/mmm", "property": "magnetic ordering temperature, exchange couplings and magnons", "method": {"name": "r²SCAN linear response, with a classical Monte Carlo", "program": "The DFT code and UppASD 6.0.2"}, "notes": ["The spins are turned slightly, with all the electrons free to relax, and the energy is mapped on E = −Σ J e·e over pairs of unit vectors, so a positive J favours parallel spins.", "The Curie–Weiss temperature is much rougher than an ordering temperature, and can have the wrong sign where couplings compete.", "A coupling's neighbours are the number of such pairs that an atom of its first site has, on average.", "An element's sites are numbered as they come in the structure.", "The remaining notes are on the crystal's structure and ground state.", "r²SCAN can give a metal moments that are too large, or that the real one lacks, and can choose the wrong order."], "caution": "Some of these results are doubtful; see the notes after them.", "structure": {"cell": {"a": 3.246, "c": 16.673}, "sites": [["Zr", "1a", 0, 0, 0], ["Zr", "2g", 0, 0, 0.1969], ["Zr", "2g", 0, 0, 0.3934], ["Mn", "1d", 0.5, 0.5, 0.5], ["Ru", "2h", 0.5, 0.5, 0.0982], ["Ru", "2h", 0.5, 0.5, 0.294]], "relaxed_in": "r²SCAN", "starting_structure": "a calculated one from the Alexandria database"}, "values": {"curie_temperature_K": 762, "mean_field_temperature_K": 1200, "curie_weiss_temperature_K": 1200, "model_keeps_the_order": true, "magnon_bandwidth_meV": 464, "mean_spins_with_what_they_induce_μB": {"Mn": 2.27}, "chief_couplings": [{"pair": "Mn–Mn", "distance_Å": 3.25, "neighbours": 4, "J_meV": 61.0}, {"pair": "Mn–Mn", "distance_Å": 4.59, "neighbours": 4, "J_meV": -1.1}, {"pair": "Mn–Mn", "distance_Å": 6.49, "neighbours": 4, "J_meV": 12.3}, {"pair": "Mn–Mn", "distance_Å": 7.26, "neighbours": 8, "J_meV": 1.7}, {"pair": "Mn–Mn", "distance_Å": 17.89, "neighbours": 8, "J_meV": 0.9}]}, "ground_state": {"method": "r²SCAN", "program": "dft", "energy_above_hull_meV_per_atom": 32, "magnetic_order": "ferromagnetic", "kind_of_order_is_decided_in_this_method": false}, "notes_on_the_results": {"notes": ["In this calculation it is a metal. The moment on Zr3 (0.49 μB) counts as induced, and not as a spin. Induced moments are by Hirshfeld's partitioning.", "All of one atom's couplings add up to: Mn +309 meV. The model fades them out between 12 and 24 Å, and each sum is of the faded ones, though the chief couplings are given whole.", "In the model this order is stable against every small turn, so no spiral, canting or other order lies lower.", "In one direction its order has next to no stiffness, since its layers or chains are hardly coupled or since couplings cancel, and a lone layer or chain of such spins never quite orders. So the Monte Carlo's figure is only an estimate: the temperature at which the order spreads across the finite sample that was simulated, or across one of its layers. Whether and where the real crystal orders would depend on its anisotropy and on quantum fluctuations, which are left out.", "The magnons are from linear spin-wave theory without anisotropy, and the stiffness D of ħω = Dq² is 858 meV Å², the geometric mean of three principal values that run from 350 to 1300. That is an exchange stiffness A of 4.4 pJ/m. But the long waves depend too much on distant couplings for that to be given as a value. The higher magnons would be broadened by the electrons' spin flips.", "The response is on a k-mesh of 675 points, with a smearing of 0.1 eV.", "A metal's distant couplings converge slowly. In our test on 142 metals of up to 16 atoms, by the force theorem, a k-mesh 1.5 times as fine, with the couplings faded out by 36 Å, changed the mean-field temperature by a median 1%. It changed those stiffnesses and magnon speeds that we would give as values by a median 3%, and one in ten by over 14%, and it reversed the order's stability against small turns in 9 of the metals.", "The remaining notes are on the crystal's structure and ground state.", "The magnetic order is undecided, since the lowest states are too close to rank with confidence."]}, "run_times": {"this_property": ["r²SCAN single point (10 atoms, 98 k-points, spin-polarised, light settings): 18 s on 4 vCPUs (Intel Xeon).", "r²SCAN single point with exchange couplings (10 atoms, 675 k-points, spin-polarised): 6.3 min on 8 vCPUs (Intel Xeon).", "UppASD, classical Heisenberg Monte Carlo temperature scan with the model's ground state and spin waves (1 spin and 177 couplings per cell, supercells of some thousands of spins): 4.0 min on 2 vCPUs (AMD EPYC).", "Together these used 60 vCPU-minutes."]}}